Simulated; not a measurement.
{"step": "SiBr2CH3* → SiBrCH3* + Br*", "face": "tetragonal WSi₂(112)", "about": "Part of a network of reactions for the thermal atomic layer deposition of WSi2 on itself. The slab was cut from the crystal at rev-vdW-DF2's lattice (a = 3.226, c = 7.858 Å), and is 8.4 Å thick, with its lowest 57% of atoms held and Si outermost. In rev-vdW-DF2 it had the lowest surface energy of 19 endings of 9 low-index faces that aren't polar, each in its smallest cell, at chemical potentials midway between those of the film's equilibria with its two neighbouring solids. In rev-vdW-DF2's tests of this slab with Cl, CO and an adatom, a finer k-mesh than the energies' moved an energy of adsorption by up to 0.005 eV (0.3%), a wider cell (where the site was the same) by 0.04 eV (2.4%), and more held layers by 0.09 eV (5.5%), where the percentages are of those energies' mean size. Its outer atoms shift off their symmetric places, in patterns that lie within 0.02 eV a cell of one another. The film is taken to be this form of the crystal, though it may grow in another, or be amorphous.", "method": "Plane-wave PAW DFT in our DFT code. rev-vdW-DF2 made the structures and vibrations, from starts that learned potentials proposed, and r²SCAN+rVV10, optB88-vdW and RPBE are single points on those structures. optB88-vdW is close kin to rev-vdW-DF2, so their agreement shows little, and RPBE has no dispersion, so it binds large fragments too weakly. A star marks what is adsorbed. Each fragment is alone in its cell on a clean face, where a film that grows is crowded and rough. Energies are electronic, with no zero-point energy unless they say so. The slab is W24Si60, with its lowest 48 atoms held, in a cell of 1.24 nm² by 25 Å, with a dipole correction. Its k-mesh is 2×2 shifted for structures and 3×3 for energies, which are extrapolated from a Gaussian smearing of 0.2 eV. Each energy had a search for lower electronic states. rev-vdW-DF2's also tested for a magnet, and the other methods have spin only where it found one. Wavenumbers are with the slab held still, so by the reduced mass the stretch of a bond to one of its atoms is too low, by up to about half where that atom is much the lighter. Reactants and products are each at their lowest found, and apart, from runs that aren't among those timed here. Atoms count as bonded within 1.22 times the sum of their covalent radii plus 0.1 Å, and hollows of different stacking aren't told apart.", "search": "The learned potential PET-MAD began 18 scans and 40 guesses with the bonds half made, and refined the lowest, which it also tried at 24 other places. Another learned potential climbed from 32 copies of the lowest tops. A second search began from a low pose of SiBr2CH3* that DFT had relaxed, and DFT also tried pulling that apart. DFT tried 1 of the lowest paths, and a lower one may exist. Moves between sites and conformers are taken to be faster than the step. One calculator jumped between all these structures, which is the likely cause of any warning on its trajectory's energy.", "known_errors": ["Against 15 barriers of small molecules on Ru, Rh, Ir and NiAl, derived from measurements (three are those of functionals that match molecular beams, one of them RPBE), the mean absolute error was 0.41 eV (46% of the mean size) in rev-vdW-DF2, 0.50 (55%) in r²SCAN+rVV10, 0.35 (39%) in optB88-vdW and 0.16 (18%) in RPBE. On average rev-vdW-DF2 put the 7 from the gas 0.56 eV (77%) too low, the 5 splittings on the surface 0.29 eV (31%) too low and the 3 recombinations 0.28 eV (22%) too high. In rev-vdW-DF2, 29 differences between them of over 0.2 eV (0.87 on average) were 58% off, and 86% had the right sign. So rev-vdW-DF2 missed our pass mark (0.2 eV and 25%, with differences under 50% off and 85% right in sign). RPBE met it. Trends between faces are barely tested. No measured case had a halogen, a precursor or a large ligand, or was on Mo or a silicide.", "A random 162 steps were searched again on PET-MAD alone, about three times as hard and from another seed. In rev-vdW-DF2 its top was over 0.1 eV lower (about 14% of a typical barrier) in 24, and that much higher in 11. Only 10 of the lower ones were converged saddles that lead to the products, and those were at most 0.5 eV lower.", "As a test of the program alone, VASP made r²SCAN+rVV10 single points on the same structures for 1099 steps of smaller fragments without spin. Its barriers differed from our DFT code's by a mean 0.004 eV (0.6% of their mean size), and by at most 0.03."], "outcome": "On the lowest proposed path DFT found no saddle, and its start relaxed straight to the products. The top is no stationary point: DFT relaxed it with its reacting coordinates held where PET-MAD's path was highest, and with springs on any other bond within the adsorbate that was about to part.", "top_above_the_reactants_eV": {"r²SCAN+rVV10": 0.37, "optB88-vdW": 0.47, "RPBE": 0.72}, "reaction_energy_eV": {"rev-vdW-DF2": -0.43, "r²SCAN+rVV10": -0.51, "optB88-vdW": -0.35, "RPBE": -0.26, "range": "0.25 eV, 65% of their mean size (0.16 eV without RPBE)", "signs": "agree"}, "rates": {"about": "By transition-state theory, at kT/h over the highest in free energy of the top and the two sides, with no tunnelling, diffusion or count of equivalent paths. Where two fragments meet, a constant is per site, and is to be multiplied by both coverages. The adsorbate's atoms vibrate harmonically on a rigid slab, with imaginary modes and those under 50 cm⁻¹ raised to that, which understates the entropy of what is loosely bound.", "°C": [200, 300, 400], "forward": {"rev-vdW-DF2_zero_point_change_to_the_top_eV": -0.02, "rev-vdW-DF2_prefactor_over_the_top_at_300_°C_per_s": "1.2e+12", "log10_rate_constant_per_s": {"rev-vdW-DF2": [8.5, 9.1, 9.6], "r²SCAN+rVV10": [8.3, 9.0, 9.5], "optB88-vdW": [7.2, 8.1, 8.7], "RPBE": [4.6, 5.9, 6.9], "range": [3.9, 3.2, 2.7], "range_without_RPBE": [1.3, 1.0, 0.9]}}, "backward": {"rev-vdW-DF2_zero_point_change_to_the_top_eV": -0.01, "rev-vdW-DF2_prefactor_over_the_top_at_300_°C_per_s": "1.3e+12", "log10_rate_constant_per_s": {"rev-vdW-DF2": [3.9, 5.3, 6.3], "r²SCAN+rVV10": [2.9, 4.5, 5.6], "optB88-vdW": [3.5, 5.0, 6.0], "RPBE": [1.8, 3.6, 4.9], "range": [2.1, 1.7, 1.4], "range_without_RPBE": [1.0, 0.8, 0.7]}}}, "in_rev-vdW-DF2": {"apart": {"SiBr2CH3*": "Si to 1 Si", "Br*": "Br to 1 Si", "SiBrCH3*": "Si to 1 Si and 1 W"}, "along_the_path": {"top": {"eV_against_the_top_on_the_structures_mesh": 0.0, "parting_Si5–Br6_Å": 2.79, "bonded": "Si to 2 Si and 1 W; Br to 1 Si"}, "after": {"eV_against_the_top_on_the_structures_mesh": -0.69, "parting_Si5–Br6_Å": 3.52, "bonded": "Si to 1 Si and 1 W; Br to 1 Si"}}, "at_the_top": {"bonds_to_the_slab_Å": {"Si5–W(s)": [2.49], "Si5–Si(s)": [2.78, 2.88], "Br6–Si(s)": [2.38]}, "own_bonds_Å": {"C1–H2": 1.1, "C1–H3": 1.1, "C1–H4": 1.1, "C1–Si5": 1.89, "Si5–Br6": 2.79, "Si5–Br7": 2.3}, "bader_charge_e": -0.48, "bader_charges_e": {"C1": -0.72, "H2": 0.04, "H3": 0.02, "H4": 0.04, "Si5": 1.36, "Br6": -0.58, "Br7": -0.64}, "work_function_eV": {"clean": 4.63, "with_it": 4.49}, "d_band_centre_of_the_bonded_atoms_when_clean_eV": -0.31, "largest_move_of_a_slab_atom_Å": 0.39, "wavenumbers_cm-1": "19 37 50 76 88 110 150 178 196 219 246 365 659 734 776 1219 1382 1390 2934 3015 3025", "structure_Å": "C1 0.00 0.00 2.74; H2 -0.45 -0.32 3.68; H3 0.94 -0.54 2.58; H4 0.21 1.08 2.81; Si5 -1.25 -0.33 1.35; Br6 -1.91 -2.85 2.36; Br7 -3.13 0.48 2.41; W(s) -0.94 -0.77 -1.08; Si(s) -1.78 1.67 -0.51; Si(s) -2.23 -2.68 0.01"}}, "run_times": ["a search for a fragment's poses with the learned potential PET-MAD (91 atoms): 369 s on 16 vCPUs (AMD EPYC).", "a search for a step's saddles with the learned potential PET-MAD, 2 runs (91 atoms): 1,052 to 1,331 s each on 16 vCPUs (AMD EPYC, Intel Xeon).", "rev-vdW-DF2 search for a saddle and its ends in our DFT code, with the learned potential PET-MAD choosing the steps, 4 runs (91 atoms): 677 to 1,908 s each on 16 vCPUs (AMD EPYC, Intel Xeon).", "rev-vdW-DF2 relaxation of a slab in our DFT code (84 atoms): 26 s on 16 vCPUs (AMD EPYC).", "rev-vdW-DF2 single point on a slab in our DFT code, with a search for lower electronic states, 3 runs (84 to 91 atoms): 16 to 461 s each on 16 vCPUs (AMD EPYC).", "r²SCAN+rVV10 single point on a slab in our DFT code, with a search for lower electronic states, 2 runs (84 to 91 atoms): 82 to 118 s each on 16 vCPUs (AMD EPYC).", "optB88-vdW single point on a slab in our DFT code, with a search for lower electronic states, 2 runs (84 to 91 atoms): 29 to 38 s each on 16 vCPUs (AMD EPYC).", "RPBE single point on a slab in our DFT code, with a search for lower electronic states, 2 runs (84 to 91 atoms): 19 to 50 s each on 16 vCPUs (AMD EPYC, Intel Xeon).", "searches for saddles and their ends with a learned potential, and not DFT (91 atoms): 16 s on one shared H100.", "rev-vdW-DF2 force constants of an adsorbate by finite differences in our DFT code, 2 runs (91 atoms): 192 to 334 s each on 16 vCPUs (AMD EPYC)."]}